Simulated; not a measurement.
{"formula": "LaY2MgAu4", "space_group": "R-3m", "property": "Mössbauer parameters", "of": {"nucleus": "197Au"}, "method": {"name": "r²SCAN", "program": "dft", "known_error": "Those of linear gold(I) were 11 to 38% too small, and those of square-planar gold(III) up to 1.9 mm/s off, most of all where the measured one is near zero."}, "notes": ["Spin–orbit coupling is left out, which can move the gradients at and beside Au. In our tests it moved some heavy elements' by next to nothing, and Bi's in Bi₂Se₃ by over half.", "The line was fitted to shifts from −1.47 to +2.45 mm/s, so one outside that range may be further off."], "structure": {"cell": {"a": 4.986, "c": 25.822}, "sites": [["La", "3a", 0, 0, 0], ["Y", "6c", 0, 0, 0.2387], ["Mg", "3b", 0, 0, 0.5], ["Au", "6c", 0, 0, 0.122], ["Au", "6c", 0, 0, 0.3923]], "relaxed_in": "r²SCAN", "starting_structure": "a calculated one from the Alexandria database"}, "values": {"sites": {"Au1": {"isomer_shift_mm_per_s": null, "quadrupole_splitting_mm_per_s": 0.97, "Vzz_1e21_V_per_m2": 9.13, "asymmetry": 0, "Vzz_axis": "along c (along its bonds to La and Y)"}, "Au2": {"isomer_shift_mm_per_s": null, "quadrupole_splitting_mm_per_s": -0.45, "Vzz_1e21_V_per_m2": -4.25, "asymmetry": 0, "Vzz_axis": "along c (towards a neighbouring Mg)"}}}, "ground_state": {"method": "r²SCAN", "program": "dft", "energy_above_hull_meV_per_atom": 49, "magnetic_order": "none"}, "notes_on_the_results": {"notes": ["The parameters are for atoms at rest. Velocities are for the γ ray of 77.3 keV. The splitting has the sign of eQVzz, for the ground level's tabulated quadrupole moment Q of +547 mb (Stone, IAEA, INDC(NDS)-0833, 2021). A site's number counts its element's sites in the structure's order.", "At Au1 the isomer shift comes out as +6.07 mm/s.", "At Au2 the isomer shift comes out as +6.47 mm/s.", "By Löwdin's projections in the DFT code, Au1's d orbitals hold 9.62 electrons, and dxy + dx²−y² − (dxz + dyz)/2 − dz² is +0.01, with z along the axis of Vzz; Au2's d orbitals hold 9.63 electrons, and dxy + dx²−y² − (dxz + dyz)/2 − dz² is −0.03, with z along the axis of Vzz. These counts move charge from anions to cations, so they compare only between sites with like neighbours, and to about 0.03 electron. A positive imbalance makes Vzz more positive, but uneven p orbitals, which aren't counted, often outweigh it.", "The isomer shift is against a source in Pt, from the density at the nucleus by a straight line that is fitted to the measured shifts of 12 sites. It misses those by nearly a fifth of their range, so the shift isn't given as a value."]}, "run_times": {"this_property": ["r²SCAN single point with electric field gradients (8 atoms, 2,704 k-points): 2.5 min on 4 vCPUs (Intel Xeon).", "r²SCAN single point with electric field gradients on a coarser k-mesh as a check (8 atoms, 1,323 k-points): 45 s on 4 vCPUs (Intel Xeon).", "r²SCAN single point (8 atoms, 500 k-points): 20 s on 4 vCPUs (AMD EPYC).", "Together these used 14 vCPU-minutes."]}}